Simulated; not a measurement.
{"material": "amorphous SiO₂/largely crystalline HfO₂ with an oxide layer of 75% Nb and 25% Ga", "family": "dipole layers between amorphous silica and largely crystalline hafnia", "design": {"dopant": "Ga", "codopant": "Nb", "share": 75}, "added_cations_1e14_per_cm2": {"Ga": 1.81, "Nb": 5.44}, "method": "Learned potentials made this structure. NEP89 quenched the two films, and PET-MAD relaxed them, and then, with every mass set to 25 u, melted the middle of the stack at 5000 K, held it at 3200 K for 4.5 ps, cooled it to 1400 K in 9 ps and then to 100 K, and relaxed it. r²SCAN at 500 eV (PAW, Γ point, dipole correction) then relaxed it for up to 12 steps, towards 0.12 eV/Å. Atoms tagged 0 stayed where the potentials put them, and those tagged 2 moved as one body. The undoped stacks' and crystalline oxides' values were calculated beforehand in the DFT code, with the same PAW files. A threshold shift is the vacuum step of a blank, which is the same stack with a layer of HfO₂, less this stack's.", "check_against_measurements": "This method missed its check: for six elements, differences between mean shifts were 0.32 V off, where 0.25 was allowed and predicting no change gives 0.44. That supports a large change's direction, and not its size. The other quantities are unchecked. No measured shift was compared for Ga. No measured shift was compared for Nb.", "limits": "There is no silicon channel, gate metal or fixed charge, and the layer was put at the interface by hand. The potentials have no explicit long-range electrostatics. PET-MAD's energies favour large dipoles more than r²SCAN's do, so it probably exaggerates differences between layers. The slab's free faces can set its gap. The melt's height is fixed by an assumed volume for each oxide, which the added thickness mostly repeats.", "note": "This is one small glass. Its step scatters from glass to glass by 0.6 to 1.2 V, depending on the layer, so only the mean of many is a prediction. A state's shares are as the DFT code divides it among the atoms, and another division would give other shares.", "zero_of_the_shifts": "The blank only adds HfO₂ to HfO₂, which should shift nothing, yet its vacuum step lies 0.26 ± 0.05 V from that of the stack with no layer, for an unknown cause. So the zero of these shifts is unsure by about that much, and those from the blank were mostly more negative than the measured ones. This layer's mean shift is negative from the blank and positive from the stack with no layer, so the calculation doesn't show which way it moves a threshold.", "threshold_shift_of_all_cells_V": {"mean": -0.053, "standard_error": 0.064, "cells": 125, "mean_from_the_stack_with_no_layer": 0.201}, "r2SCAN": {"vacuum_step_hafnia_less_silica_eV": -1.485, "slab_gap_eV": 3.403, "highest_filled_state_shares": {"O": 0.96, "Si": 0.0, "Hf": 0.04, "Nb": 0.0, "Ga": 0.0}, "lowest_empty_state_shares": {"O": 0.34, "Si": 0.0, "Hf": 0.07, "Nb": 0.59, "Ga": 0.01}, "threshold_shift_V": 0.517, "largest_force_left_eV_per_angstrom": 0.078, "dopants": {"Ga": {"effective_coordination_number": 3.95, "oxygen_bond_angstrom": 1.851, "share_of_its_oxygens_on_Si": 0.29, "share_of_its_oxygens_on_Hf": 0.43}, "Nb": {"effective_coordination_number": 5.14, "oxygen_bond_angstrom": 1.955, "share_of_its_oxygens_on_Si": 0.1, "share_of_its_oxygens_on_Hf": 0.83}}, "Si_O_Si_bridges": 43, "oxygens_on_one_Si": 10, "O_O_bonds": 0}, "structure_from_the_learned_potentials": {"cell_angstrom": [10.5, 10.5, 30.0], "elements": "O O O Si O O Si O O Si Si Si O O Si Si O Si O Si O Si Si Si O O Si O Si O O O Si Si O O Si O O Si O O Si O O O O O O O O O O Si O Si Si O O Si O O O O O O O O Si O O O O Hf Hf O O O O O O O O Hf Hf O O Hf O O O Hf O O O O Hf Hf O O O O Hf O Hf O O O Hf O Hf Hf O O O O O Hf Hf Hf O O O Hf Hf O O Hf O Hf O O O Hf O Hf O O O O Hf O Hf O O O O O Nb Nb O O Nb O O Nb O O O Ga O O O Ga O Nb O Nb O O", "tags": "01101111001111000100001000001101110101111011110100001100111001111000101021211221222121121211111111222211122221221211122112212211122222112112221111111111111111111111111111", "positions_angstrom": [[9.99, 1.163, 5.618], [7.106, 0.392, 11.498], [4.626, 2.27, 12.753], [6.334, 0.602, 7.408], [10.45, 7.998, 9.527], [9.906, 3.972, 12.411], [8.295, 4.089, 12.15], [0.882, 9.52, 11.51], [8.33, 4.993, 8.11], [7.31, 4.896, 9.375], [10.452, 1.646, 9.441], [4.21, 8.591, 10.042], [8.765, 9.365, 10.551], [0.538, 2.613, 10.54], [10.016, 8.405, 7.999], [2.273, 7.023, 7.228], [2.165, 5.665, 6.33], [6.818, 6.53, 11.82], [5.89, 4.426, 8.694], [10.462, 2.546, 6.407], [2.137, 4.033, 8.399], [7.879, 7.685, 6.185], [3.883, 6.005, 11.799], [8.198, 4.75, 6.494], [9.816, 9.944, 7.498], [5.176, 10.099, 6.856], [4.969, 8.501, 7.078], [7.59, 0.715, 6.389], [6.226, 9.622, 12.097], [7.039, 6.304, 10.198], [8.616, 7.689, 7.622], [4.431, 5.114, 15.313], [0.774, 3.806, 11.556], [10.129, 8.582, 11.015], [2.608, 6.528, 8.753], [7.902, 3.918, 10.554], [9.007, 10.452, 6.173], [4.312, 2.383, 20.113], [3.585, 4.911, 10.61], [7.927, 0.163, 10.107], [2.726, 0.91, 11.465], [3.49, 7.952, 6.633], [7.767, 7.734, 16.254], [9.937, 7.602, 12.274], [8.926, 1.373, 9.848], [5.084, 9.564, 10.98], [8.546, 9.016, 5.421], [7.472, 2.972, 13.036], [6.987, 0.029, 8.773], [0.841, 7.789, 7.277], [8.214, 6.169, 5.651], [1.482, 3.083, 6.046], [5.414, 5.861, 12.276], [3.001, 1.974, 12.652], [6.249, 7.796, 6.34], [5.566, 3.624, 7.295], [2.348, 5.149, 9.577], [6.844, 8.116, 12.237], [0.969, 0.418, 9.406], [2.477, 4.132, 6.814], [10.492, 2.224, 7.99], [7.907, 5.604, 12.584], [3.77, 7.418, 11.032], [2.902, 9.44, 9.676], [2.882, 6.001, 13.064], [5.664, 2.043, 7.608], [4.088, 3.887, 6.667], [4.992, 8.235, 8.667], [1.911, 10.339, 10.567], [6.736, 4.058, 6.247], [1.078, 5.105, 10.614], [9.41, 3.754, 6.064], [3.535, 0.439, 22.565], [6.484, 0.927, 16.936], [2.123, 5.696, 23.05], [4.861, 10.186, 16.871], [1.044, 7.29, 15.243], [8.744, 2.197, 24.53], [8.746, 9.193, 24.531], [7.354, 7.886, 19.914], [1.008, 0.446, 22.765], [6.259, 3.947, 22.765], [0.686, 9.197, 24.577], [5.602, 4.0, 19.735], [10.039, 0.445, 24.157], [5.126, 7.67, 18.425], [10.025, 8.83, 19.801], [2.124, 9.195, 23.05], [8.894, 3.942, 19.222], [8.744, 5.697, 24.532], [1.748, 2.131, 20.996], [0.178, 4.09, 20.582], [8.504, 1.004, 17.707], [6.44, 0.003, 18.992], [4.335, 5.544, 20.318], [7.753, 0.963, 15.195], [8.324, 9.282, 18.722], [1.902, 2.279, 15.695], [8.787, 7.44, 22.573], [3.494, 9.193, 24.523], [8.787, 0.441, 22.574], [0.685, 2.196, 24.578], [8.177, 6.022, 19.332], [4.149, 4.391, 18.258], [5.14, 5.861, 16.963], [6.26, 0.448, 22.765], [3.534, 3.943, 22.567], [1.006, 3.946, 22.762], [4.787, 7.446, 24.152], [9.83, 5.955, 20.51], [7.375, 9.197, 23.058], [2.122, 2.197, 23.05], [10.061, 9.768, 14.378], [5.933, 2.196, 24.578], [1.765, 5.604, 20.881], [6.867, 2.222, 20.803], [5.261, 9.194, 21.12], [4.787, 0.445, 24.15], [10.039, 3.945, 24.156], [2.605, 5.772, 15.016], [9.809, 2.248, 20.646], [1.009, 7.445, 22.764], [6.26, 7.447, 22.767], [0.928, 7.526, 20.395], [4.787, 3.945, 24.151], [5.934, 5.695, 24.579], [6.568, 5.196, 18.315], [5.333, 0.578, 20.577], [3.656, 0.122, 19.373], [7.374, 2.197, 23.057], [3.492, 2.194, 24.52], [3.494, 5.697, 24.522], [0.687, 5.694, 24.577], [10.039, 7.445, 24.156], [0.111, 1.547, 15.945], [5.385, 7.336, 20.516], [3.536, 7.441, 22.565], [0.926, 6.732, 18.448], [8.712, 7.459, 15.024], [8.784, 3.944, 22.574], [7.374, 5.696, 23.059], [5.934, 9.198, 24.578], [0.202, 0.3, 20.659], [3.096, 6.356, 17.116], [1.099, 0.817, 18.952], [1.624, 9.32, 21.053], [8.472, 7.23, 17.689], [6.563, 2.565, 18.277], [9.412, 0.138, 15.826], [2.552, 1.979, 19.19], [2.369, 9.04, 17.212], [2.612, 1.405, 14.114], [3.926, 9.189, 18.11], [5.843, 10.32, 13.515], [2.056, 3.304, 12.441], [2.787, 5.638, 18.982], [5.551, 2.08, 15.421], [10.061, 9.314, 17.138], [1.61, 3.89, 19.057], [10.161, 7.905, 14.053], [8.711, 0.279, 20.063], [2.974, 7.546, 19.649], [6.349, 7.065, 16.004], [0.874, 7.949, 17.02], [2.941, 2.051, 17.345], [6.178, 1.727, 13.754], [1.622, 4.151, 15.351], [8.231, 2.071, 19.351], [6.809, 5.565, 20.838], [7.559, 9.356, 16.675]]}, "structure_after_r2SCAN": {"cell_angstrom": [10.5, 10.5, 30.0], "elements": "O O O Si O O Si O O Si Si Si O O Si Si O Si O Si O Si Si Si O O Si O Si O O O Si Si O O Si O O Si O O Si O O O O O O O O O O Si O Si Si O O Si O O O O O O O O Si O O O O Hf Hf O O O O O O O O Hf Hf O O Hf O O O Hf O O O O Hf Hf O O O O Hf O Hf O O O Hf O Hf Hf O O O O O Hf Hf Hf O O O Hf Hf O O Hf O Hf O O O Hf O Hf O O O O Hf O Hf O O O O O Nb Nb O O Nb O O Nb O O O Ga O O O Ga O Nb O Nb O O", "tags": "01101111001111000100001000001101110101111011110100001100111001111000101021211221222121121211111111222211122221221211122112212211122222112112221111111111111111111111111111", "positions_angstrom": [[9.99, 1.163, 5.618], [7.058, 0.408, 11.497], [4.542, 2.317, 12.553], [6.334, 0.602, 7.408], [10.415, 7.974, 9.511], [9.861, 4.031, 12.412], [8.25, 4.136, 12.138], [0.926, 9.404, 11.508], [8.33, 4.993, 8.11], [7.31, 4.896, 9.375], [10.365, 1.673, 9.446], [4.152, 8.636, 9.982], [8.81, 9.463, 10.556], [0.455, 2.65, 10.526], [10.016, 8.405, 7.999], [2.273, 7.023, 7.228], [2.165, 5.665, 6.33], [6.748, 6.557, 11.788], [5.89, 4.426, 8.694], [10.462, 2.546, 6.407], [2.137, 4.033, 8.399], [7.879, 7.685, 6.185], [3.82, 6.07, 11.75], [8.198, 4.75, 6.494], [9.816, 9.944, 7.498], [5.176, 10.099, 6.856], [4.969, 8.501, 7.078], [7.59, 0.715, 6.389], [6.114, 9.65, 12.036], [7.001, 6.306, 10.179], [8.616, 7.689, 7.622], [4.165, 5.066, 15.112], [0.702, 3.857, 11.516], [10.112, 8.573, 10.977], [2.608, 6.528, 8.753], [7.917, 3.942, 10.542], [9.007, 10.452, 6.173], [4.056, 2.433, 19.842], [3.556, 4.943, 10.592], [7.901, 0.204, 10.108], [2.642, 0.938, 11.344], [3.49, 7.952, 6.633], [7.475, 7.78, 15.993], [9.829, 7.526, 12.148], [8.823, 1.466, 9.824], [5.012, 9.653, 10.883], [8.546, 9.016, 5.421], [7.394, 3.022, 12.971], [6.987, 0.029, 8.773], [0.841, 7.789, 7.277], [8.214, 6.169, 5.651], [1.482, 3.083, 6.046], [5.337, 5.92, 12.265], [2.933, 2.002, 12.517], [6.249, 7.796, 6.34], [5.566, 3.624, 7.295], [2.32, 5.155, 9.563], [6.758, 8.158, 12.152], [0.788, 0.376, 9.469], [2.477, 4.132, 6.814], [10.492, 2.224, 7.99], [7.824, 5.636, 12.574], [3.73, 7.489, 11.0], [2.834, 9.462, 9.573], [2.731, 6.089, 12.93], [5.664, 2.043, 7.608], [4.088, 3.887, 6.667], [4.992, 8.235, 8.667], [1.844, 10.307, 10.524], [6.736, 4.058, 6.247], [1.024, 5.14, 10.564], [9.41, 3.754, 6.064], [3.276, 0.495, 22.258], [6.217, 0.95, 16.677], [1.864, 5.752, 22.743], [4.603, 10.19, 16.626], [0.795, 7.299, 15.07], [8.484, 2.253, 24.223], [8.486, 9.249, 24.224], [7.117, 7.924, 19.663], [0.748, 0.502, 22.458], [6.0, 4.004, 22.458], [0.426, 9.253, 24.27], [5.345, 4.044, 19.462], [9.78, 0.502, 23.85], [4.875, 7.708, 18.179], [9.759, 8.874, 19.53], [1.864, 9.252, 22.743], [8.684, 3.979, 18.897], [8.485, 5.754, 24.225], [1.479, 2.22, 20.691], [-0.07, 4.124, 20.289], [8.247, 1.066, 17.421], [6.182, 0.036, 18.721], [4.075, 5.602, 20.044], [7.53, 0.988, 14.948], [8.054, 9.315, 18.461], [1.662, 2.331, 15.422], [8.528, 7.496, 22.266], [3.234, 9.25, 24.216], [8.528, 0.498, 22.267], [0.426, 2.253, 24.271], [7.932, 6.049, 19.05], [3.88, 4.435, 18.0], [4.904, 5.882, 16.698], [6.0, 0.504, 22.458], [3.275, 3.999, 22.26], [0.747, 4.002, 22.455], [4.528, 7.502, 23.845], [9.576, 5.989, 20.235], [7.116, 9.253, 22.751], [1.862, 2.253, 22.742], [9.795, 9.757, 14.144], [5.674, 2.252, 24.271], [1.514, 5.655, 20.592], [6.622, 2.282, 20.518], [4.997, 9.244, 20.816], [4.527, 0.501, 23.843], [9.78, 4.002, 23.849], [2.353, 5.799, 14.84], [9.537, 2.296, 20.385], [0.749, 7.501, 22.457], [6.001, 7.504, 22.46], [0.665, 7.575, 20.114], [4.528, 4.002, 23.844], [5.674, 5.752, 24.272], [6.329, 5.208, 18.039], [5.076, 0.626, 20.286], [3.392, 0.181, 19.096], [7.114, 2.253, 22.75], [3.233, 2.25, 24.213], [3.235, 5.753, 24.215], [0.428, 5.751, 24.27], [9.78, 7.501, 23.849], [-0.11, 1.555, 15.655], [5.146, 7.387, 20.237], [3.277, 7.498, 22.258], [0.658, 6.746, 18.177], [8.438, 7.463, 14.793], [8.525, 4.0, 22.267], [7.115, 5.753, 22.752], [5.674, 9.254, 24.271], [-0.061, 0.351, 20.361], [2.877, 6.438, 16.858], [0.84, 0.872, 18.663], [1.359, 9.377, 20.756], [8.173, 7.265, 17.423], [6.289, 2.588, 18.025], [9.176, 0.161, 15.583], [2.311, 2.022, 18.908], [2.082, 9.11, 16.962], [2.531, 1.403, 13.961], [3.643, 9.212, 17.855], [5.638, 10.349, 13.415], [1.999, 3.347, 12.37], [2.532, 5.68, 18.72], [5.349, 2.144, 15.211], [9.787, 9.339, 16.903], [1.358, 3.954, 18.761], [9.934, 7.889, 13.903], [8.461, 0.341, 19.758], [2.686, 7.612, 19.359], [6.048, 7.134, 15.725], [0.608, 7.995, 16.801], [2.681, 2.132, 17.075], [6.066, 1.76, 13.583], [1.334, 4.198, 15.132], [7.986, 2.132, 19.054], [6.566, 5.599, 20.548], [7.3, 9.399, 16.412]]}, "run_times": ["melt and quench of 2 cells with the learned potential PET-MAD, 64 runs (170 atoms): 2,083 to 6,668 s each on 4 vCPUs (AMD EPYC, Intel Xeon).", "r²SCAN relaxation, 128 runs (170 atoms): 102 to 1,479 s each on 16 vCPUs (AMD EPYC, Intel Xeon).", "HSE06 single point, 4 runs (170 atoms): 487 to 857 s each on 16 vCPUs (AMD EPYC, Intel Xeon)."]}